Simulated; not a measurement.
{"formula": "Cs4K2SbAs", "space_group": "P-6m2", "property": "Bader charges", "method": {"name": "r²SCAN+rVV10, with Bader's analysis of the density", "program": "our DFT code", "known_error": "In our tests on over 100 crystals, our DFT code's and VASP's mean charges of an element differed by 0.01 e in the median, and by about 0.3 e at most, in perchlorates, where our DFT code's match a calculation with all the electrons."}, "notes": ["A Bader charge is not an oxidation state: in a salt it's usually smaller, and in an alloy it also counts how the atoms share the space.", "Our own script averages the atoms' charges, and gives any maximum of the density on a bond between two like atoms of a non-metal or metalloid to those atoms.", "The values leave out spin–orbit coupling."], "caution": "The crystal's structure or ground state is in some doubt; see the notes after the results.", "values": {"mean_charges_e": {"Cs": 0.62, "K": 0.7, "Sb": -1.93, "As": -1.94}, "mean_basin_volumes_Å3": {"Cs": 44.1, "K": 26.9, "Sb": 69.7, "As": 62.0}}, "structure": {"cell": {"a": 6.042, "c": 11.67}, "sites": [["Cs", "2g", 0, 0, 0.3389], ["Cs", "2h", "1/3", "2/3", 0.1714], ["K", "1e", "2/3", "1/3", 0], ["K", "1f", "2/3", "1/3", 0.5], ["Sb", "1a", 0, 0, 0], ["As", "1d", "1/3", "2/3", 0.5]], "relaxed_in": "r²SCAN+rVV10", "starting_structure": "a calculated one from the Open Quantum Materials Database"}, "ground_state": {"method": "r²SCAN+rVV10", "program": "our DFT code", "energy_above_hull_meV_per_atom": 13, "magnetic_order": "none"}, "notes_on_the_results": {"notes": ["The remaining notes are on the crystal's structure and ground state.", "In r²SCAN+rVV10, a gap as narrow as this crystal's is often half the real one, or less."]}, "run_times": {"this_property": ["Our DFT code, r²SCAN+rVV10 single point with Bader charges (8 atoms, 144 k-points): 42 s on 4 vCPUs (Intel Xeon)."]}}